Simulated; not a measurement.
{"formula": "SbP2O7", "space_group": "P2_1/c", "property": "Bader charges", "method": {"name": "r²SCAN, with Bader's analysis of the density", "program": "our DFT code", "known_error": "In our tests on over 100 crystals, our DFT code's and VASP's mean charges of an element differed by 0.01 e in the median, and by about 0.3 e at most, in perchlorates, where our DFT code's match a calculation with all the electrons."}, "notes": ["Sites are numbered by element in the order of the structure's list, and are given only where an element's atoms differ by 0.05 e or more.", "A Bader charge is not an oxidation state: in a salt it's usually smaller, and in an alloy it also counts how the atoms share the space.", "Our own script averages the atoms' charges, and gives any maximum of the density on a bond between two like atoms of a non-metal or metalloid to those atoms.", "The values leave out spin–orbit coupling.", "The remaining notes are on the crystal's structure and ground state.", "A crystal with this formula and space group has been made, but this one began from another, predicted structure, and needn't have the same arrangement of atoms.", "r²SCAN can choose the wrong magnetic order, or give one to a crystal that really has none."], "caution": "The crystal's structure or ground state is in some doubt; see the notes after the results.", "values": {"mean_charges_e": {"Sb": 2.67, "P": 3.88, "O": -1.49}, "charges_of_unlike_sites_e": {"O1": -1.47, "O2": -1.46, "O3": -1.46, "O4": -1.48, "O5": -1.46, "O6": -1.6, "O7": -1.49}, "mean_basin_volumes_Å3": {"Sb": 12.0, "P": 2.9, "O": 16.7}}, "structure": {"cell": {"a": 7.23, "b": 8.466, "c": 9.836, "beta": 110.45}, "sites": [["Sb", "4e", 0.2303, 0.0042, 0.2474], ["P", "4e", 0.1798, 0.7029, 0.4436], ["P", "4e", 0.4095, 0.238, 0.5425], ["O", "4e", 0.0574, 0.58, 0.3368], ["O", "4e", 0.1333, 0.6271, 0.8909], ["O", "4e", 0.1716, 0.6888, 0.5956], ["O", "4e", 0.2848, 0.1455, 0.09], ["O", "4e", 0.2983, 0.199, 0.3829], ["O", "4e", 0.3987, 0.663, 0.4507], ["O", "4e", 0.4735, 0.0929, 0.6379]], "relaxed_in": "r²SCAN", "starting_structure": "a calculated one from the Materials Project"}, "ground_state": {"method": "r²SCAN", "program": "our DFT code", "energy_above_hull_meV_per_atom": 73, "magnetic_order": "antiferromagnetic"}, "notes_on_the_results": {"notes": ["The basins leave out 5% of the cell, where the density is under 0.001 electrons per bohr³.", "The remaining notes are on the crystal's structure and ground state.", "The crystal lies 73 meV per atom above another structure of this formula, one from the Materials Project in space group Pna2_1.", "In r²SCAN, a gap as narrow as this crystal's is often half the real one, or less.", "By the formula's charges, its Sb has a partly filled s shell, so in the real crystal those ions may split into two valences, and have no moments. In our tests the lowest forms of BaBiO₃, SrBiO₃ and BiO₂ had two Bi sites and no moments."]}, "run_times": {"this_property": ["Our DFT code, r²SCAN single point with Bader charges (40 atoms, 72 k-points, spin-polarised): 3.3 min on 16 vCPUs (Intel Xeon)."]}}